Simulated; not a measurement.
{"title": "the first reaction of Cl• near the Si–Si back bond of (*Si)₂SiF₂, on Si(100)-(2×1), with one F on each dimer atom (after 1 F₂)", "sort": "an etchant's first reaction at a bond", "process": "chemical etching, by neutral molecules or atoms in a vacuum, with no ions, light or solvent", "equation": "the surface + Cl(g) → Cl (on its neighbour Si48), with none of the surface's bonds parted", "notation": "A star marks an atom that is bound to the rest of the solid, a dot a dangling bond, and (g) one molecule or atom in the gas.", "surface": "Si(100)-(2×1), with one F on each dimer atom. The surface had already been through (*Si)₂(*SiF)SiF + F₂(g) → (*Si)₂SiF₂ + *SiF₂. Each earlier step gave the lowest such product that a search found, whatever its barrier.", "molecules": ["Cl, chlorine atom"], "method": {"slab": "The slab was cut from the bulk crystal, with 7 atomic layers and an H-capped back. The lowest 2 layers and their H are held. For this record DFT relaxed all but the 32 held atoms of the slab's 82 (Si₅₆H₁₆F₁₀), in a periodic cell of 10.87 by 10.87 Å at 90° (1.18 nm²) that is 25 Å high.", "dft": "Plane-wave PAW DFT, with a cutoff of 570 eV (around which the plane waves fade out), a 2×2 mesh of k-points shifted from Γ by 0.5 and 0.5 of a step, Gaussian smearing of 0.01 eV and a dipole correction. Each gas is one molecule in a box, at the same cutoff. Structures were converged on r²SCAN+rVV10's own forces, to 0.03 eV/Å unless a doubt says otherwise, by our optimiser, in which a learned potential only chooses the next point. Each energy is then a single point with a search for lower electronic states, magnetic ones included. The values in HSE06-D3(BJ), rev-vdW-DF2 and RPBE are such single points on r²SCAN+rVV10's structures, and not those methods' own minima or saddles. RPBE has no dispersion term, so can put a state that dispersion binds, as it does a large adsorbed molecule, far too high.", "search": "Paths were searched with the potential PET-MAD (PET-MAD-S 1.6, learned from r²SCAN without spin), with D3(BJ) added. From 3 choices of reacting atoms it relaxed 98 poses with the bonds half made, tried to climb from 5 of them to saddles, and drove the bonds from 10 other starts, and found 12 paths, repeats included. The choices were of these sorts: at the reacting atom; at its neighbour. 3 of the lowest paths were then tried in DFT. The record gives one that runs downhill from the gas if there is one, and otherwise the lowest, preferring those without side reactions. Each saddle has a negative curvature in DFT, and was followed down on both sides. A lower path, or another reaction altogether, may exist. Any barrier between the gas and the path's start wasn't searched for in DFT. Beside those counts, a second search from 24 new starts, with another learned potential, offered DFT two further paths. The path that is given came from it. Paths that begin after some other reaction were refused.", "zero_point_terms": "They are harmonic, from the vibrations of 8 atoms at and around the reacting bonds, with all the others held.", "warnings": "The optimiser's points go through the program's interface for dynamics, which can warn of a trajectory's energy whenever the search jumps to an unrelated structure. A real change of electronic state at a given structure shows against its single point, and is then listed as a doubt."}, "known_errors": ["For five abstractions of H from silanes and germane by H or Br atoms in the gas, whose measured activation energies are 0.03 to 0.22 eV, r²SCAN+rVV10 and HSE06-D3(BJ) gave no barrier, and CCSD(T) on r²SCAN+rVV10's paths was 67% too low, so all missed our mark. The highest step of one atom's removal didn't predict the measured activation energies of eight whole etches of Si and SiO₂, and missed our mark. Three of those, all by halogens or their atoms, had a stage for which no path to a stable product was found, and the other five were off by 0.8 eV on average (about 80%).", "In a random 44 steps with a whole barrier, a harder search from another seed moved that by a mean 0.04 eV (3%), and lowered no highest saddle by over 0.05 eV, but in two it found only a barrier 0.3 or 0.5 eV (5 or 48%) higher. Of eight with a partial or stray path, it lowered one by 1.05 eV (75% of those barriers' mean). Of 11 with no barrier, it gave a saddle in one. ", "Energies are electronic ones, extrapolated to no smearing, with no zero-point, thermal or entropy terms and no spin–orbit coupling. They hold for this slab and coverage, and the slab's size wasn't varied for this case.", "A surface that earlier steps prepared may not be in its lowest form. ", "Only this bond was searched, so the etchant may react more easily at another. "], "doubts": ["Semilocal DFT spreads an unpaired electron too widely, which usually lowers a radical's barriers, and can remove them.", "Spin–orbit coupling is left out. It lowers a free halogen atom more than a bound one, so energies from the gas are too low, slightly for Cl and most for I.", "Some of these results are doubtful; see the notes after them."], "reacting_bonds": {"mechanism_searched": "A search for the cleavage of just this bond found no path from the whole etchant and surface. So this one asked only for the radical's binding to either of its atoms, and the equation tells what followed. A further try then did find a path for that cleavage, which has a record of its own.", "how_the_search_began": "at its neighbour", "bonds_to_form": ["Si48–Cl83"]}, "outcome": "One saddle was found on the path. The etchant first binds elsewhere (Si45–Cl83), so the path starts from there.", "values": [{"quantity": "barrier, from where the etchant first binds", "definition": "The energy of the saddle less that of the path's start.", "eV": {"r²SCAN+rVV10": 0.23, "HSE06-D3(BJ)": 0.43, "rev-vdW-DF2": 0.06, "RPBE": 0.08}, "agreement": "The slab's 3 methods with dispersion span 0.37 eV, or 161% of r²SCAN+rVV10's value.", "zero_point_term_to_add_eV": {"r²SCAN+rVV10": -0.03}}, {"quantity": "saddle's energy from the gas", "definition": "The energy of the saddle less that of the reactants apart. It's negative where the saddle lies below the gas's level.", "eV": {"r²SCAN+rVV10": -1.34, "HSE06-D3(BJ)": -1.03, "rev-vdW-DF2": -1.51, "RPBE": -0.83}, "agreement": "The slab's 3 methods with dispersion agree on the sign, and span 0.48 eV, or 36% of r²SCAN+rVV10's value. RPBE, without dispersion, has the same sign as r²SCAN+rVV10.", "zero_point_term_to_add_eV": {"r²SCAN+rVV10": -0.01}}, {"quantity": "reverse barrier, for a part of the step", "definition": "The energy of the saddle less that of the path's end.", "eV": {"r²SCAN+rVV10": 0.17, "HSE06-D3(BJ)": 0.29, "rev-vdW-DF2": 0.07, "RPBE": 0.09}, "agreement": "The slab's 3 methods with dispersion span 0.22 eV, or 129% of r²SCAN+rVV10's value.", "zero_point_term_to_add_eV": {"r²SCAN+rVV10": -0.02}}, {"quantity": "reaction energy", "definition": "The energy of the path's end less that of the reactants apart. It's negative where the step releases energy. The product is the minimum in which this path ends, and may not be the lowest.", "eV": {"r²SCAN+rVV10": -1.51, "HSE06-D3(BJ)": -1.32, "rev-vdW-DF2": -1.58, "RPBE": -0.92}, "agreement": "The slab's 3 methods with dispersion agree on the sign, and span 0.26 eV, or 17% of r²SCAN+rVV10's value. RPBE, without dispersion, has the same sign as r²SCAN+rVV10.", "zero_point_term_to_add_eV": {"r²SCAN+rVV10": 0.0}}], "notes": ["HSE06-D3(BJ)'s values are less sure, since the program warned of the path's start and the path's end (dispersion reference change).", "In HSE06-D3(BJ) the atoms' moments differ much from r²SCAN+rVV10's in the saddle."], "states": {"about": "All of these are r²SCAN+rVV10's, unless a key names another method. An atom's number is its place in the cell, and a bonded neighbour is any atom within about 1.3 times the sum of the covalent radii, which at a saddle can be a mere contact. Energies count from the surface before the step, with any arriving gas far away. An imaginary wavenumber is from DFT's curvature along a direction that the optimiser's model gave, so its size is a lower limit. Bader's charges are left out where their basins were doubtful, and on a slab with covalent bonds between like atoms, where their signs can mislead. Löwdin's are on another scale, and are too positive by the electrons that their orbitals miss, as their mean shows. Atoms' moments are Hirshfeld's. A slab's gap and edges are those of the whole thin slab at its k-points, surface states and underside included, so they aren't the material's own. Those points omit Γ, so they can overstate even the slab's gap, and serve only to compare states. The dipole is the whole cell's, and is positive where its positive end is on top.", "in_order": [{"state": "the surface before the step", "is": "a minimum", "bonded_neighbours_Å": {"Si48": "Si49 2.35, Si36 2.35, Si56 2.36, Si33 2.37"}, "loewdin_charges_e": {"Si48": -0.11, "mean of all atoms": 0.04}, "gap_eV": {"r²SCAN+rVV10": 1.44, "HSE06-D3(BJ)": 1.9}, "band_edges_from_the_vacuum_eV": {"r²SCAN+rVV10": {"highest_filled": -6.73, "lowest_empty": -5.29}, "HSE06-D3(BJ)": {"highest_filled": -7.11, "lowest_empty": -5.21}}, "dipole_e_Å": -1.02}, {"state": "the arriving gas", "is": "an atom of Cl", "bonded_neighbours_Å": {"Cl83": "none"}, "loewdin_charges_e": {"Cl83": 0.01, "mean of all atoms": 0.01}, "moments_muB": {"molecule": 1.0, "Cl83": 1.0}}, {"state": "the path's start", "is": "a minimum", "energy_eV": -1.57, "lengths_Å": {"Si48–Cl83": 3.17}, "bonded_neighbours_Å": {"Si48": "Si36 2.36, Si49 2.36, Si56 2.37, Si33 2.38", "Cl83": "Si45 2.16"}, "loewdin_charges_e": {"Si48": -0.07, "Cl83": -0.2, "mean of all atoms": 0.05}, "moments_muB": {"cell": -1.0, "Si38": -0.38}, "gap_eV": {"r²SCAN+rVV10": 0.57, "HSE06-D3(BJ)": 0.89}, "dipole_e_Å": -1.13, "other_bonds_since_the_reactants": "Si45–Cl83 formed, and Si38–Si45 parted"}, {"state": "the saddle", "is": "a saddle", "energy_eV": -1.34, "lengths_Å": {"Si48–Cl83": 2.57}, "imaginary_wavenumber_per_cm": 141, "bonded_neighbours_Å": {"Si48": "Si49 2.36, Si56 2.38, Si33 2.41, Si36 2.50, Cl83 2.57", "Cl83": "Si48 2.57, Si45 2.60"}, "loewdin_charges_e": {"Si48": 0.04, "Cl83": -0.27, "mean of all atoms": 0.05}, "gap_eV": {"r²SCAN+rVV10": 0.0, "HSE06-D3(BJ)": 0.2}, "dipole_e_Å": -1.22, "other_bonds_since_the_reactants": "Si45–Cl83 formed"}, {"state": "the path's end", "is": "a minimum", "energy_eV": -1.51, "lengths_Å": {"Si48–Cl83": 2.26}, "bonded_neighbours_Å": {"Si48": "Cl83 2.26, Si49 2.36, Si33 2.40, Si56 2.44, Si36 2.68", "Cl83": "Si48 2.26"}, "loewdin_charges_e": {"Si48": 0.12, "Cl83": -0.23, "mean of all atoms": 0.05}, "moments_muB": {"cell": 1.0, "Si36": 0.22, "Cl83": 0.12, "Si48": 0.11}, "gap_eV": {"r²SCAN+rVV10": 0.35, "HSE06-D3(BJ)": 0.69}, "dipole_e_Å": -1.12}]}, "structures": {"about": "Positions in Å of the reacting groups and the atoms that hold them, with the vacuum along +z. The minima and saddles are r²SCAN+rVV10's. The slab is periodic in its plane, so two bonded atoms may be printed a cell apart.", "the path's start": "Si33 -0.05 5.43 12.49; Si36 2.75 2.77 12.31; Si45 -1.24 6.53 14.30; Si48 1.39 4.03 13.77; Si49 2.64 5.63 14.98; Si56 0.54 2.17 14.97; Cl83 -0.58 5.27 15.92", "the saddle": "Si33 -0.02 5.44 12.42; Si36 2.69 2.79 12.35; Si45 -1.41 6.74 13.91; Si48 1.26 4.08 13.94; Si49 2.63 5.65 15.04; Si56 0.55 2.08 15.03; Cl83 -0.53 4.94 15.57", "the path's end": "Si33 -0.01 5.43 12.45; Si36 2.67 2.77 12.37; Si45 -1.44 6.85 13.73; Si48 1.15 4.13 14.11; Si49 2.65 5.68 15.07; Si56 0.59 1.96 15.04; Cl83 -0.37 4.64 15.69"}, "notes_on_the_results": {"doubts": ["By the path's start, Si38–Si45 parted too. The search didn't ask for that, and the energies include it.", "A lower electronic state turned up at the path's start and the path's end, and was relaxed there. The path itself was followed in a higher one.", "Another proposed path, which might be lower, came to nothing in DFT. The etchant had already reacted where the path began.", "One of the potential's lowest adsorbed complexes reacted as DFT relaxed it, by this step or another, so there may be a way with no barrier.", "In the saddle the total moment doesn't fit the number of electrons, since levels are partly filled over the k-points. That is no true spin state of one reacting site."]}, "run_times": ["search for the lowest product with the learned potential PET-MAD and D3(BJ), 2 runs (82 to 83 atoms): 168 to 282 s each on 16 vCPUs (AMD EPYC).", "r²SCAN+rVV10 relaxation, with the learned potential PET-MAD choosing the steps, 16 runs (80 to 83 atoms): 31 to 2,946 s each on 16 vCPUs (AMD EPYC, Intel Xeon).", "r²SCAN+rVV10 single point, with a search for lower electronic states, 21 runs (80 to 83 atoms): 46 to 479 s each on 16 vCPUs (AMD EPYC, AMD EPYC 9755, Intel Xeon).", "r²SCAN+rVV10 relaxation of a molecule in the DFT code, with the learned potential PET-MAD choosing the steps, 2 runs (1 to 2 atoms): 16 to 77 s each on 8 vCPUs (AMD EPYC).", "r²SCAN+rVV10 single point of a molecule in the DFT code, with a search for lower electronic states, 2 runs (1 to 2 atoms): 18 to 131 s each on 8 vCPUs (AMD EPYC).", "relaxations with the learned potential PET-MAD and D3(BJ) (82 atoms): 104 s on 8 vCPUs (Intel Xeon).", "search for the step's paths with the learned potential PET-MAD and D3(BJ), 2 runs (83 atoms): 826 to 965 s each on 16 vCPUs (AMD EPYC, Intel Xeon).", "starts for a second search with the learned potential PET-MAD and D3(BJ), 2 runs (83 atoms): 119 to 126 s each on 8 vCPUs (AMD EPYC).", "searches for saddles and their ends with a learned potential, and not DFT, 2 runs (83 atoms): 13 to 60 s each on one shared H100.", "single points on a second search's paths with the learned potential PET-MAD and D3(BJ), 2 runs (83 atoms): 43 to 58 s each on 4 vCPUs (Intel Xeon).", "r²SCAN+rVV10 search for saddles and their ends in the DFT code, with the learned potential PET-MAD choosing the steps, 2 runs (83 atoms): 7,254 to 8,211 s each on 16 vCPUs (AMD EPYC).", "rev-vdW-DF2 single point of a molecule in the DFT code, with a search for lower electronic states (1 atoms): 84 s on 8 vCPUs (AMD EPYC).", "RPBE single point of a molecule in the DFT code, with a search for lower electronic states (1 atoms): 26 s on 8 vCPUs (AMD EPYC).", "HSE06-D3(BJ) single point of a molecule in the DFT code, with a search for lower electronic states (1 atoms): 34 s on 8 vCPUs (AMD EPYC).", "rev-vdW-DF2 single point, with a search for lower electronic states, 3 runs (82 to 83 atoms): 32 to 244 s each on 16 vCPUs (AMD EPYC, Intel Xeon).", "RPBE single point, with a search for lower electronic states, 3 runs (82 to 83 atoms): 34 to 70 s each on 16 vCPUs (AMD EPYC).", "HSE06-D3(BJ) single point, with a search for lower electronic states (82 atoms): 24 s on one H200.", "HSE06-D3(BJ) single point, with a search for lower electronic states, 2 runs (83 atoms): 17 to 18 s each on one H100.", "r²SCAN+rVV10 force constants by finite differences in the DFT code, 8 runs (82 to 83 atoms): 539 to 2,069 s each on 16 vCPUs (AMD EPYC 9755, Intel Xeon 6975P-C, Intel Xeon Platinum 8488C).", "r²SCAN+rVV10 force constants by finite differences in the DFT code (1 atoms): 99 s on 8 vCPUs (AMD EPYC).", "rev-vdW-DF2 single points on 3 structures in the DFT code, with a search for lower electronic states (83 atoms): 456 s on 16 vCPUs (Intel Xeon).", "RPBE single points on 3 structures in the DFT code, with a search for lower electronic states (83 atoms): 445 s on 16 vCPUs (Intel Xeon).", "HSE06-D3(BJ) single points on 3 structures in the DFT code, with a search for lower electronic states (83 atoms): 60 s on one H100.", "search for open lines to the bond with the learned potential PET-MAD and D3(BJ) (83 atoms): 571 s on 16 vCPUs (AMD EPYC).", "r²SCAN+rVV10 search for a direct attack in the DFT code, with the learned potential PET-MAD choosing the steps, 5 runs (83 atoms): 1,524 to 3,102 s each on 16 vCPUs (AMD EPYC, Intel Xeon).", "first guesses at the step's saddles with the learned potential PET-MAD and D3(BJ) (83 atoms): 119 s on 16 vCPUs (AMD EPYC).", "relaxations with a learned potential, and not DFT (83 atoms): 29 s on one shared H100.", "checks of the proposed structures with the learned potential PET-MAD and D3(BJ) (83 atoms): 20 s on 8 vCPUs (Intel Xeon).", "search for an intact product with the learned potential PET-MAD and D3(BJ) (83 atoms): 353 s on 16 vCPUs (AMD EPYC).", "single points of a molecule or a capped cluster in HSE06-D3(BJ), ωB97M-V, r²SCAN+rVV10, in a triple-zeta basis, in the DFT code, 3 runs (1 to 21 atoms): 4 to 51 s each on 8 vCPUs (AMD EPYC, Intel Xeon).", "CCSD(T) of a molecule or a capped cluster in a triple-zeta basis, with MP2 in a quadruple-zeta one, in the DFT code (20 atoms): 354 s on 16 vCPUs (Intel Xeon).", "CCSD(T) of a molecule or a capped cluster in a triple-zeta basis, with MP2 in a quadruple-zeta one, in the DFT code (1 atoms): 3 s on 8 vCPUs (AMD EPYC).", "CCSD(T) of a molecule or a capped cluster in a triple-zeta basis, with MP2 in a quadruple-zeta one, in the DFT code (21 atoms): 521 s on 32 vCPUs (Intel Xeon)."]}